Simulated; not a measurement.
{"formula": "Ta3Ni4", "space_group": "I4/mmm", "property": "Bader charges", "method": {"name": "r²SCAN, with Bader's analysis of the density", "program": "our DFT code", "known_error": "In our tests on over 100 crystals, our DFT code's and VASP's mean charges of an element differed by 0.01 e in the median, and by about 0.3 e at most, in perchlorates, where our DFT code's match a calculation with all the electrons."}, "notes": ["Sites are numbered by element in the order of the structure's list, and are given only where an element's atoms differ by 0.05 e or more.", "A Bader charge is not an oxidation state: in a salt it's usually smaller, and in an alloy it also counts how the atoms share the space.", "Our own script averages the atoms' charges, and gives any maximum of the density on a bond between two like atoms of a non-metal or metalloid to those atoms.", "Electrons between the atoms, as in an electride, count as an atom's unless the density has a maximum there.", "The values leave out spin–orbit coupling."], "structure": {"cell": {"a": 3.142, "c": 19.391}, "sites": [["Ta", "2a", 0, 0, 0], ["Ta", "4e", 0, 0, 0.2976], ["Ni", "4e", 0, 0, 0.1355], ["Ni", "4e", 0, 0, 0.4329]], "relaxed_in": "r²SCAN", "starting_structure": "a calculated one from the Alexandria database"}, "values": {"mean_charges_e": {"Ta": 0.89, "Ni": -0.67}, "charges_of_unlike_sites_e": {"Ta1": 1.28, "Ta2": 0.69}, "mean_basin_volumes_Å3": {"Ta": 14.5, "Ni": 13.0}}, "ground_state": {"method": "r²SCAN", "program": "our DFT code", "energy_above_hull_meV_per_atom": 30, "magnetic_order": "none"}, "run_times": {"this_property": ["Our DFT code, r²SCAN single point with Bader charges (7 atoms, 1,024 k-points): 38 s on 4 vCPUs (AMD EPYC)."]}}